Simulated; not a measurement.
{"series": "A radical breaks one of a surface atom's bonds (the etchant: H; the surface: Ge(111), with one F on each top Ge atom; the site: 1; the atom's end groups at first: F; the atom that the radical attacks: the reacting one; the kind of bond: one to the solid; the earlier steps' gas: F₂)", "what_changes": "the number of earlier steps on that atom", "about": "These values are gathered from the members' own records, and the series may have further members that aren't given here. A pair of members is compared in the methods that have both. The methods disagree on it if two put it in opposite orders, each by more than any stated margin, and it's otherwise too close to tell if one is within that margin. Signs are counted likewise. A percentage is null where the mean size is within the margin. Agreement between methods doesn't show that they're right.", "quantities": [{"quantity": "the largest rise on the whole way from the reactants to the products, any desorption included, in eV", "methods_and_checks": ["Plane-wave PAW DFT on slabs in VASP 6.6.1, with no zero-point terms. A learned potential proposed the structures, r²SCAN+rVV10 converged them, and any other method is a single point on those. For five abstractions of H from silanes and germane by H or Br atoms in the gas, whose measured activation energies are 0.03 to 0.22 eV, r²SCAN+rVV10 and HSE06-D3(BJ) gave no barrier, and CCSD(T) on r²SCAN+rVV10's paths was 67% too low, so all missed our mark. The highest step of one atom's removal didn't predict the measured activation energies of eight whole etches of Si and SiO₂, and missed our mark. Three of those, all by halogens or their atoms, had a stage for which no path to a stable product was found, and the other five were off by 0.8 eV on average (about 80%). These checks, and any counts of repeated searches, are from calculations in our DFT code, another code. The quickest 26 of 28 steps that were searched afresh in both codes had the same sort of outcome, though in one a search found only a part of the path. Their r²SCAN+rVV10 barriers and other energies differed by a mean 0.018 eV (under 2%), and by at most 0.05 eV but for two reaction energies (0.13 and 0.28 eV), whose searches probably found different products. The other 2 weren't compared. RPBE has no dispersion term, so can put a state that dispersion binds, as it does a large adsorbed molecule, far too high. The methods' agreement is therefore also counted without it. A value “on a cluster” is a hybrid's on the slab, corrected to the named method on a cluster that is cut from it, and so isn't independent of that hybrid's."], "members": [{"member": "0, (*Ge)₃GeF, bond to *Ge (a back bond)", "note": "No saddle was found. Its own record lists a doubt. A search for the etchant's first reaction there has a record of its own. Its path was found by leading the etchant in along one line, and a free one may react elsewhere first.", "r²SCAN+rVV10": 0.0}, {"member": "1, (*Ge)₂GeF₂, bond to *Ge (a back bond)", "note": "No saddle was found. Its own record lists a doubt. A search for the etchant's first reaction there has a record of its own. In the surface before the step F74 lies 1.8 Å under Ge46, where it may not get directly from the gas. Its path was found by leading the etchant in along one line, and a free one may react elsewhere first.", "r²SCAN+rVV10": 0.0}]}, {"quantity": "the reaction energy, in eV", "methods_and_checks": ["Plane-wave PAW DFT on slabs in VASP 6.6.1, with no zero-point terms. A learned potential proposed the structures, r²SCAN+rVV10 converged them, and any other method is a single point on those. For five abstractions of H from silanes and germane by H or Br atoms in the gas, whose measured activation energies are 0.03 to 0.22 eV, r²SCAN+rVV10 and HSE06-D3(BJ) gave no barrier, and CCSD(T) on r²SCAN+rVV10's paths was 67% too low, so all missed our mark. The highest step of one atom's removal didn't predict the measured activation energies of eight whole etches of Si and SiO₂, and missed our mark. Three of those, all by halogens or their atoms, had a stage for which no path to a stable product was found, and the other five were off by 0.8 eV on average (about 80%). These checks, and any counts of repeated searches, are from calculations in our DFT code, another code. The quickest 26 of 28 steps that were searched afresh in both codes had the same sort of outcome, though in one a search found only a part of the path. Their r²SCAN+rVV10 barriers and other energies differed by a mean 0.018 eV (under 2%), and by at most 0.05 eV but for two reaction energies (0.13 and 0.28 eV), whose searches probably found different products. The other 2 weren't compared. RPBE has no dispersion term, so can put a state that dispersion binds, as it does a large adsorbed molecule, far too high. The methods' agreement is therefore also counted without it. A value “on a cluster” is a hybrid's on the slab, corrected to the named method on a cluster that is cut from it, and so isn't independent of that hybrid's."], "members": [{"member": "0, (*Ge)₃GeF, bond to *Ge (a back bond)", "note": "Its own record lists a doubt. A search for the etchant's first reaction there has a record of its own.", "r²SCAN+rVV10": -1.08, "HSE06-D3(BJ)": -0.9, "rev-vdW-DF2": -1.26, "RPBE": -0.97, "ωB97M-V on a cluster": -1.03}, {"member": "1, (*Ge)₂GeF₂, bond to *Ge (a back bond)", "note": "Its own record lists a doubt. A search for the etchant's first reaction there has a record of its own. In the surface before the step F74 lies 1.8 Å under Ge46, where it may not get directly from the gas. It's to the lowest product found. The path's own is -1.39 eV in r²SCAN+rVV10.", "r²SCAN+rVV10": -1.59, "HSE06-D3(BJ)": -1.48, "rev-vdW-DF2": -1.73, "RPBE": -1.55}], "agreement": {"margin": 0.03, "all methods but RPBE and ωB97M-V on a cluster": {"on_each_member's_sign": {"agree": 2, "disagree": 0}, "on_each_pair's_order": {"agree": 1, "disagree": 0}}, "all methods": {"on_each_member's_sign": {"agree": 2, "disagree": 0}, "on_each_pair's_order": {"agree": 1, "disagree": 0}}, "HSE06-D3(BJ) against r²SCAN+rVV10": {"on_each_member's_sign": {"agree": 2, "disagree": 0}, "on_each_pair's_order": {"agree": 1, "disagree": 0}, "mean_difference": 0.145, "mean_absolute_difference_as_percent_of_the_mean_size": 10.9, "mean_absolute_difference_in_changes_between_members_as_percent_of_their_mean_size": 13.7}, "rev-vdW-DF2 against r²SCAN+rVV10": {"on_each_member's_sign": {"agree": 2, "disagree": 0}, "on_each_pair's_order": {"agree": 1, "disagree": 0}, "mean_difference": -0.16, "mean_absolute_difference_as_percent_of_the_mean_size": 12.0, "mean_absolute_difference_in_changes_between_members_as_percent_of_their_mean_size": 7.8}, "RPBE against r²SCAN+rVV10": {"on_each_member's_sign": {"agree": 2, "disagree": 0}, "on_each_pair's_order": {"agree": 1, "disagree": 0}, "mean_difference": 0.075, "mean_absolute_difference_as_percent_of_the_mean_size": 5.6, "mean_absolute_difference_in_changes_between_members_as_percent_of_their_mean_size": 13.7}}}]}